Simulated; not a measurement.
{"formula": "Ta2Fe3Co", "space_group": "R-3m", "property": "magnetic ground state among collinear orders", "method": {"name": "r²SCAN", "program": "dft", "known_error": "On metals of V to Ni other than oxides and halides in our tests, it told rightly whether a magnet has a net moment or is an antiferromagnet in 82 of 96, made strong magnets' net moments 14% too large on average, and gave moments to 13 of 22 that have no magnetic order. Its competing phases and elements may have used any of our builds. Put on one zero, their energies agreed within 0.13 meV per atom in nine of ten, but about one magnetic run in fifty ended in another state."}, "notes": ["The moments are spins alone, and a site's is that within a sphere whose radius is about 0.4 of its atom's shortest bond.", "The values with spin–orbit coupling rest on a further run, with no atom moved and the spins started along c. All the others leave it out.", "r²SCAN puts the magnetic metals Cr, Fe and Co too low in energy beside many of their compounds, so one that has been made can seem unstable, most of all where that element is among its competing phases.", "Plain r²SCAN's moments in the antiferromagnetic metals that we tested were about right where the measured ones are large, but 1 to 2 μB too high where those are about 2 μB or less. Plain r²SCAN also gives moments, small or large, to many metals that have no magnetic order."], "caution": "Some of these results are doubtful; see the notes after them.", "structure": {"cell": {"a": 4.775, "c": 11.981}, "sites": [["Ta", "6c", 0, 0, 0.3739], ["Fe", "9d", 0.5, 0, 0.5], ["Co", "3a", 0, 0, 0]], "relaxed_in": "r²SCAN", "starting_structure": "a calculated one from the Alexandria database"}, "values": {"magnetic_order": "antiferromagnetic", "kind_of_order_is_decided_in_this_method": false, "net_moment_μB_per_formula_unit": 0.0, "site_moments_μB": {"Ta": [0.16, -0.16, 0.0], "Fe": [2.31, -2.31], "Co": [1.36, -1.36]}, "with_spin_orbit": {"sizes_of_spin_moments_μB": {"Ta": {"from": 0.0, "to": 0.16}, "Fe": 2.3, "Co": 1.35}}, "without_it_on_the_same_k_points": {"sizes_of_spin_moments_μB": {"Ta": {"from": 0.0, "to": 0.17}, "Fe": 2.31, "Co": 1.37}}, "list_of_orders": [{"order": "parallel spins (1.7 μB on Co)", "energy_meV_per_magnetic_atom": 0}, {"order": "the ground state's order (spins opposed in half of the Co–Fe pairs at 2.42 Å, none of the Fe–Fe pairs at 2.42 Å, all at 4.18 Å and none at 4.20 Å)", "energy_meV_per_magnetic_atom": 7.6}, {"order": "spins opposed in 1/6 of the Co–Fe pairs at 2.42 Å, 1/3 of the Fe–Fe pairs at 2.42 Å, 1/3 at 4.18 Å and 2/3 at 4.20 Å", "energy_meV_per_magnetic_atom": 32}]}, "ground_state": {"method": "r²SCAN", "program": "dft", "energy_above_hull_meV_per_atom": 55}, "notes_on_the_results": {"notes": ["By their coarse meshes of k-points, the list's energies can be several meV off.", "The magnetic order is undecided, since the lowest states are too close to rank with confidence. One of them has a net moment of 8.6 μB per formula unit, and the values are for another. Spins are parallel out to 2.39 Å, and opposed in half of the Co–Fe pairs at 2.43 Å. The spins form (001) layers 2.0 Å apart, two up and two down.", "This is the lowest state found from 11 collinear starts. The list's distances and energies, per Fe or Co atom, are from rougher runs with fewer k-points, on the structure relaxed from parallel spins. With the two compared states relaxed and with the full k-points, this state lies 3.9 meV per Fe or Co atom below parallel spins. The list leaves out further states, from +130 up.", "In its magnetic order, a distortion shifts atoms by up to 0.01 Å, which is averaged out in the structure that is given."]}}